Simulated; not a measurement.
{"step": "CCCHO* → CHCC* + O*", "face": "Ir(100)", "about": "Part of a network of reactions for the thermal atomic layer deposition of Ir on itself. The slab was cut from the crystal at rev-vdW-DF2's lattice (a = 3.859 Å), and is 7.7 Å thick, with its lowest 60% of atoms held. In rev-vdW-DF2 its surface energy is 22% above that of the lowest face that was tried, (111). In rev-vdW-DF2's tests of this slab with Cl, CO and an adatom, a finer k-mesh than the energies' moved an energy of adsorption by up to 0.009 eV (0.5%), a wider cell (where the site was the same) by 0.02 eV (0.9%), and more held layers by 0.06 eV (3.3%), where the percentages are of those energies' mean size. This face is as it was cut. A real clean Ir(100) takes on a denser, nearly hexagonal top layer, which many adsorbates undo, and which wasn't calculated.", "method": "Plane-wave PAW DFT in our DFT code. rev-vdW-DF2 made the structures and vibrations, from starts that learned potentials proposed, and r²SCAN+rVV10, optB88-vdW and RPBE are single points on those structures. optB88-vdW is close kin to rev-vdW-DF2, so their agreement shows little, and RPBE has no dispersion, so it binds large fragments too weakly. A star marks what is adsorbed. Each fragment is alone in its cell on a clean face, where a film that grows is crowded and rough. Energies are electronic, with no zero-point energy unless they say so. The slab is Ir80, with its lowest 48 atoms held, in a cell of 1.19 nm² by 22.5 Å, with a dipole correction. Its k-mesh is 2×2 shifted for structures and 3×3 shifted for energies, which are extrapolated from a Gaussian smearing of 0.2 eV. Each energy had a search for lower electronic states. rev-vdW-DF2's also tested for a magnet, and the other methods have spin only where it found one. Wavenumbers are with the slab held still, so by the reduced mass the stretch of a bond to one of its atoms is too low, by up to about half where that atom is much the lighter. Reactants and products are each at their lowest found, and apart, from runs that aren't among those timed here. Atoms count as bonded within 1.22 times the sum of their covalent radii plus 0.1 Å, and hollows of different stacking aren't told apart.", "search": "The learned potential PET-MAD began 18 scans and 40 guesses with the bonds half made, and refined the lowest, which it also tried at 24 other places. Another learned potential climbed from 32 copies of the lowest tops. DFT tried 1 of the lowest paths, and a lower one may exist. Moves between sites and conformers are taken to be faster than the step. One calculator jumped between all these structures, which is the likely cause of any warning on its trajectory's energy.", "known_errors": ["Against 15 barriers of small molecules on Ru, Rh, Ir and NiAl, derived from measurements (three are those of functionals that match molecular beams, one of them RPBE), the mean absolute error was 0.41 eV (46% of the mean size) in rev-vdW-DF2, 0.50 (55%) in r²SCAN+rVV10, 0.35 (39%) in optB88-vdW and 0.16 (18%) in RPBE. On average rev-vdW-DF2 put the 7 from the gas 0.56 eV (77%) too low, the 5 splittings on the surface 0.29 eV (31%) too low and the 3 recombinations 0.28 eV (22%) too high. In rev-vdW-DF2, 29 differences between them of over 0.2 eV (0.87 on average) were 58% off, and 86% had the right sign. So rev-vdW-DF2 missed our pass mark (0.2 eV and 25%, with differences under 50% off and 85% right in sign). RPBE met it. Trends between faces are barely tested. No measured case had a halogen, a precursor or a large ligand, or was on Mo or a silicide.", "A random 162 steps were searched again on PET-MAD alone, about three times as hard and from another seed. In rev-vdW-DF2 its top was over 0.1 eV lower (about 14% of a typical barrier) in 24, and that much higher in 11. Only 10 of the lower ones were converged saddles that lead to the products, and those were at most 0.5 eV lower.", "As a test of the program alone, VASP made r²SCAN+rVV10 single points on the same structures for 1099 steps of smaller fragments without spin. Its barriers differed from our DFT code's by a mean 0.004 eV (0.6% of their mean size), and by at most 0.03."], "outcome": "The top is a saddle that was converged on DFT's forces, with a negative curvature along its mode. DFT relaxations from its two sides gave the structures before and after it. Those could stop at 0.05 eV/Å, so either may be a shelf and no true minimum.", "top_above_the_reactants_eV": {"rev-vdW-DF2": 0.88, "r²SCAN+rVV10": 0.96, "optB88-vdW": 0.83, "RPBE": 0.9, "range": "0.13 eV, 15% of their mean size (0.13 eV without RPBE)"}, "reaction_energy_eV": {"rev-vdW-DF2": 0.39, "r²SCAN+rVV10": 0.4, "optB88-vdW": 0.33, "RPBE": 0.37, "range": "0.07 eV, 19% of their mean size (0.07 eV without RPBE)", "signs": "agree"}, "rates": {"about": "By transition-state theory, at kT/h over the highest in free energy of the top and the two sides, with no tunnelling, diffusion or count of equivalent paths. Where two fragments meet, a constant is per site, and is to be multiplied by both coverages. The adsorbate's atoms vibrate harmonically on a rigid slab, with imaginary modes and those under 50 cm⁻¹ raised to that, which understates the entropy of what is loosely bound.", "°C": [200, 300, 400], "forward": {"rev-vdW-DF2_zero_point_change_to_the_top_eV": -0.06, "rev-vdW-DF2_prefactor_over_the_top_at_300_°C_per_s": "6.1e+12", "log10_rate_constant_per_s": {"rev-vdW-DF2": [4.1, 5.6, 6.7], "r²SCAN+rVV10": [3.1, 4.9, 6.1], "optB88-vdW": [4.6, 6.0, 7.1], "RPBE": [3.8, 5.4, 6.6], "range": [1.5, 1.1, 1.0], "range_without_RPBE": [1.5, 1.1, 1.0]}}, "backward": {"rev-vdW-DF2_zero_point_change_to_the_top_eV": -0.02, "rev-vdW-DF2_prefactor_over_the_top_at_300_°C_per_s": "3.0e+12", "log10_rate_constant_per_s": {"rev-vdW-DF2": [7.5, 8.3, 9.0], "r²SCAN+rVV10": [6.7, 7.7, 8.4], "optB88-vdW": [7.3, 8.2, 8.9], "RPBE": [7.0, 8.0, 8.7], "range": [0.8, 0.6, 0.6], "range_without_RPBE": [0.8, 0.6, 0.6]}}}, "in_rev-vdW-DF2": {"apart": {"CCCHO*": "C to 3 Ir; C to 2 Ir; C to 1 Ir; O to 2 Ir", "CHCC*": "C to 2 Ir (×3)", "O*": "O to 2 Ir"}, "along_the_path": {"before": {"eV_against_the_top_on_the_structures_mesh": -0.89, "parting_C3–O5_Å": 1.39, "bonded": "C to 3 Ir; C to 2 Ir; C to 1 Ir; O to 2 Ir"}, "top": {"eV_against_the_top_on_the_structures_mesh": 0.0, "parting_C3–O5_Å": 2.09, "bonded": "C to 2 Ir (×2); C to 1 Ir; O to 2 Ir"}, "after": {"eV_against_the_top_on_the_structures_mesh": -0.23, "parting_C3–O5_Å": 2.77, "bonded": "C to 2 Ir (×2); C to 1 Ir; O to 2 Ir"}}, "at_the_top": {"bonds_to_the_slab_Å": {"C1–Ir(s)": [1.97, 2.0], "C2–Ir(s)": [2.05, 2.19], "C3–Ir(s)": [1.97], "O5–Ir(s)": [1.99, 2.0]}, "own_bonds_Å": {"C1–C2": 1.43, "C2–C3": 1.4, "C3–H4": 1.09}, "bader_charge_e": -1.11, "bader_charges_e": {"C1": -0.25, "C2": -0.23, "C3": -0.04, "H4": 0.15, "O5": -0.75}, "work_function_eV": {"clean": 5.81, "with_it": 5.5}, "d_band_centre_of_the_bonded_atoms_when_clean_eV": -2.02, "largest_move_of_a_slab_atom_Å": 0.23, "wavenumbers_cm-1": "342i 223 306 371 391 450 454 489 528 592 742 918 966 1323 3151", "structure_Å": "C1 0.00 0.00 1.22; C2 -0.07 1.39 1.52; C3 0.81 2.40 1.92; H4 1.17 2.81 2.86; O5 0.09 4.31 1.46; Ir(s) -1.34 -0.91 0.09; Ir(s) 1.42 -0.87 0.11; Ir(s) -1.43 1.82 0.05; Ir(s) 1.56 1.92 0.17; Ir(s) -1.36 4.55 0.11; Ir(s) 1.49 4.62 0.07"}}, "run_times": ["a search for a fragment's poses with the learned potential PET-MAD (85 atoms): 923 s on 16 vCPUs (Intel Xeon).", "a search for a step's saddles with the learned potential PET-MAD (85 atoms): 999 s on 16 vCPUs (Intel Xeon).", "rev-vdW-DF2 search for a saddle and its ends in our DFT code, with the learned potential PET-MAD choosing the steps (85 atoms): 747 s on 16 vCPUs (Intel Xeon).", "rev-vdW-DF2 relaxation of a slab in our DFT code (80 atoms): 58 s on 16 vCPUs (Intel Xeon).", "rev-vdW-DF2 single point on a slab in our DFT code, with a search for lower electronic states, 3 runs (80 to 85 atoms): 42 to 723 s each on 16 vCPUs (AMD EPYC, Intel Xeon).", "r²SCAN+rVV10 single point on a slab in our DFT code, with a search for lower electronic states, 2 runs (80 to 85 atoms): 184 to 433 s each on 16 vCPUs (AMD EPYC, Intel Xeon).", "optB88-vdW single point on a slab in our DFT code, with a search for lower electronic states, 2 runs (80 to 85 atoms): 84 to 99 s each on 16 vCPUs (AMD EPYC, Intel Xeon).", "RPBE single point on a slab in our DFT code, with a search for lower electronic states, 2 runs (80 to 85 atoms): 84 to 100 s each on 16 vCPUs (Intel Xeon).", "searches for saddles and their ends with a learned potential, and not DFT (85 atoms): 17 s on one shared H100.", "rev-vdW-DF2 force constants of an adsorbate by finite differences in our DFT code (85 atoms): 925 s on 16 vCPUs (AMD EPYC)."]}